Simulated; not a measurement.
{"title": "the dangling bond of (*Si)₃Si• taking F from COF₂, on Si(111), with one F on each top Si atom", "sort": "a dangling bond's halogenation", "process": "chemical etching, by neutral molecules or atoms in a vacuum, with no ions, light or solvent", "equation": "(*Si)₃Si• + COF₂(g) → (*Si)₃SiF + COF(g)", "notation": "A star marks an atom that is bound to the rest of the solid, a dot a dangling bond, and (g) one molecule or atom in the gas.", "surface": "Si(111), with one F on each top Si atom. On the reacting Si atom, F was taken off, which leaves a dangling bond.", "molecules": ["COF₂, carbonyl fluoride"], "series": [{"series": "A dangling bond takes a halogen from a molecule (the surface: Si(111), with one F on each top Si atom; the site: 1; the atom's end groups: none; the atom's bonds to the solid: 3)", "what_changes": "the etchant", "here": "COF₂"}, {"series": "A dangling bond takes a halogen from a molecule (the etchant: COF₂; the atom's end groups: none; the atom's bonds to the solid: 3)", "what_changes": "the surface and its site", "here": "Si(111), with one F on each top Si atom; site 1; (*Si)₃Si"}], "method": {"slab": "The slab was cut from the bulk crystal, with 3 bilayers and an H-capped back. The lowest bilayer and its H are held. For this record DFT relaxed all but the 27 held atoms of the slab's 71 (Si₅₄H₉F₈), in a periodic cell of 11.53 by 11.53 Å at 120° (1.15 nm²) that is 27.5 Å high.", "dft": "Plane-wave PAW DFT, with a cutoff of 570 eV (around which the plane waves fade out), a 2×2 mesh of k-points shifted from Γ by 0.5 and 0.5 of a step, Gaussian smearing of 0.01 eV and a dipole correction. Each gas is one molecule in a box, at the same cutoff. Structures were converged on r²SCAN+rVV10's own forces, to 0.03 eV/Å unless a doubt says otherwise, by our optimiser, in which a learned potential only chooses the next point. Each energy is then a single point with a search for lower electronic states, magnetic ones included. The values in HSE06-D3(BJ), rev-vdW-DF2 and RPBE are such single points on r²SCAN+rVV10's structures, and not those methods' own minima or saddles. RPBE has no dispersion term, so can put a state that dispersion binds, as it does a large adsorbed molecule, far too high.", "search": "Paths were searched with the potential PET-MAD (PET-MAD-S 1.6, learned from r²SCAN without spin), with D3(BJ) added. From 1 choice of reacting atoms it relaxed 112 poses with the bonds half made, tried to climb from 17 of them to saddles, and drove the bonds from 10 other starts, and found 20 paths, repeats included. 3 of the lowest paths were then tried in DFT. The record gives one that runs downhill from the gas if there is one, and otherwise the lowest, preferring those without side reactions. Each saddle has a negative curvature in DFT, and was followed down on both sides. A lower path, or another reaction altogether, may exist. Any barrier between the gas and the path's start wasn't searched for in DFT. Beside those counts, a second search from 36 new starts, with another learned potential, offered DFT one further path. The lowest product was also sought by a second search, from new starts.", "clusters": "A value “on a cluster” is the slab's in HSE06-D3(BJ), plus the named method's less HSE06-D3(BJ)'s on CH9F2OSi4, which is cut from each structure around the reacting atoms, with H on its 9 cut bonds. A gas is its own cluster. Those runs are the DFT code's, all-electron and scalar-relativistic, with the functionals in x2c-TZVPPall with added diffuse functions, and with no counterpoise correction. CCSD(T) is on restricted Hartree–Fock orbitals, with a frozen core and frozen natural orbitals, in x2c-TZVPPall, and MP2 adds the step to x2c-QZVPPall with diffuse functions, without extrapolating. Whatever the cluster leaves out, such as most of a molecule's binding by dispersion, stays the hybrid's. As a test of the cut, the change from r²SCAN+rVV10 to HSE06-D3(BJ) in the barrier differs by 0.05 eV between cluster and slab, or 4% of that value.", "zero_point_terms": "They are harmonic, from the vibrations of 8 atoms at and around the reacting bonds, with all the others held.", "warnings": "The optimiser's points go through the program's interface for dynamics, which can warn of a trajectory's energy whenever the search jumps to an unrelated structure. A real change of electronic state at a given structure shows against its single point, and is then listed as a doubt."}, "known_errors": ["For five abstractions of H from silanes and germane by H or Br atoms in the gas, whose measured activation energies are 0.03 to 0.22 eV, r²SCAN+rVV10 and HSE06-D3(BJ) gave no barrier, and CCSD(T) on r²SCAN+rVV10's paths was 67% too low, so all missed our mark.", "In a random 44 steps with a whole barrier, a harder search from another seed moved that by a mean 0.04 eV (3%), and lowered no highest saddle by over 0.05 eV, but in two it found only a barrier 0.3 or 0.5 eV (5 or 48%) higher. Of eight with a partial or stray path, it lowered one by 1.05 eV (75% of those barriers' mean). Of 11 with no barrier, it gave a saddle in one. ", "Energies are electronic ones, extrapolated to no smearing, with no zero-point, thermal or entropy terms and no spin–orbit coupling. They hold for this slab and coverage, and the slab's size wasn't varied for this case."], "doubts": ["Semilocal DFT spreads an unpaired electron too widely, which usually lowers a radical's barriers, and can remove them.", "The full, ordered layer is an idealised ending."], "reacting_bonds": {"mechanism_searched": "The reacting Si atom takes F from the molecule, whose rest leaves as a radical.", "site_and_mechanism": "directly", "bonds_to_form": ["Si46–F74"], "bonds_to_break": ["F74–C72"]}, "outcome": "One saddle was found on the path.", "values": [{"quantity": "barrier", "definition": "The energy of the saddle less that of the adsorbed complex. The path itself starts 0.10 eV above the latter, and no barrier between those two was calculated.", "eV": {"r²SCAN+rVV10": 1.21, "CCSD(T) on a cluster": null, "HSE06-D3(BJ)": 1.49, "rev-vdW-DF2": 0.96, "RPBE": 0.99, "ωB97M-V on a cluster": 1.56}, "agreement": "The slab's 3 methods with dispersion span 0.53 eV, or 44% of r²SCAN+rVV10's value.", "zero_point_term_to_add_eV": {"r²SCAN+rVV10": -0.09}}, {"quantity": "saddle's energy from the gas", "definition": "The energy of the saddle less that of the reactants apart. It's negative where the saddle lies below the gas's level.", "eV": {"r²SCAN+rVV10": 0.92, "CCSD(T) on a cluster": null, "HSE06-D3(BJ)": 1.24, "rev-vdW-DF2": 0.73, "RPBE": 1.08, "ωB97M-V on a cluster": 1.32}, "agreement": "The slab's 3 methods with dispersion agree on the sign, and span 0.51 eV, or 55% of r²SCAN+rVV10's value. RPBE, without dispersion, has the same sign as r²SCAN+rVV10.", "zero_point_term_to_add_eV": {"r²SCAN+rVV10": -0.07}}, {"quantity": "reverse barrier", "definition": "The energy of the saddle less that of the path's end.", "eV": {"r²SCAN+rVV10": 1.51, "CCSD(T) on a cluster": null, "HSE06-D3(BJ)": 1.6, "rev-vdW-DF2": 1.24, "RPBE": 1.32, "ωB97M-V on a cluster": 1.85}, "agreement": "The slab's 3 methods with dispersion span 0.36 eV, or 24% of r²SCAN+rVV10's value.", "zero_point_term_to_add_eV": {"r²SCAN+rVV10": -0.01}}, {"quantity": "largest rise", "definition": "Each method's own largest rise from one state to a later one, between the reactants and the products, among the states that it calculated. In r²SCAN+rVV10 it's from the adsorbed complex to the saddle.", "eV": {"r²SCAN+rVV10": 1.21, "CCSD(T) on a cluster": null, "HSE06-D3(BJ)": 1.49, "rev-vdW-DF2": 0.96, "RPBE": 1.08, "ωB97M-V on a cluster": 1.56}, "agreement": "The slab's 3 methods with dispersion span 0.53 eV, or 44% of r²SCAN+rVV10's value.", "zero_point_term_to_add_eV": {"r²SCAN+rVV10": -0.09}}, {"quantity": "adsorption energy", "definition": "The energy of the adsorbed complex less that of the reactants apart. It's negative where the gas binds, before it reacts. Only places near the reacting sites were searched.", "eV": {"r²SCAN+rVV10": -0.29, "CCSD(T) on a cluster": -0.23, "HSE06-D3(BJ)": -0.25, "rev-vdW-DF2": -0.23, "RPBE": 0.09, "ωB97M-V on a cluster": -0.24}, "agreement": "The slab's 3 methods with dispersion agree on the sign, and span 0.06 eV, or 21% of r²SCAN+rVV10's value. RPBE, without dispersion, has the opposite sign to r²SCAN+rVV10.", "zero_point_term_to_add_eV": {"r²SCAN+rVV10": 0.02}}, {"quantity": "reaction energy", "definition": "The energy of the products apart less that of the reactants apart. It's negative where the step releases energy. The surface after was relaxed from this path's end, and may not be in its lowest form.", "eV": {"r²SCAN+rVV10": -0.42, "CCSD(T) on a cluster": -0.47, "HSE06-D3(BJ)": -0.25, "rev-vdW-DF2": -0.4, "RPBE": -0.36, "ωB97M-V on a cluster": -0.42}, "agreement": "The slab's 3 methods with dispersion agree on the sign, and span 0.17 eV, or 40% of r²SCAN+rVV10's value. RPBE, without dispersion, has the same sign as r²SCAN+rVV10.", "zero_point_term_to_add_eV": {"r²SCAN+rVV10": -0.08}}, {"quantity": "reaction energy before anything leaves", "definition": "The energy of the path's end less that of the reactants apart.", "eV": {"r²SCAN+rVV10": -0.59, "CCSD(T) on a cluster": -0.59, "HSE06-D3(BJ)": -0.36, "rev-vdW-DF2": -0.51, "RPBE": -0.24, "ωB97M-V on a cluster": -0.53}, "agreement": "The slab's 3 methods with dispersion agree on the sign, and span 0.23 eV, or 39% of r²SCAN+rVV10's value. RPBE, without dispersion, has the same sign as r²SCAN+rVV10.", "zero_point_term_to_add_eV": {"r²SCAN+rVV10": -0.06}}, {"quantity": "desorption energy of what leaves", "definition": "The energy of the products apart less that of the path's end. It includes the surface's relaxation afterwards, and no barrier to it was searched for.", "eV": {"r²SCAN+rVV10": 0.17, "CCSD(T) on a cluster": 0.12, "HSE06-D3(BJ)": 0.12, "rev-vdW-DF2": 0.11, "RPBE": -0.12, "ωB97M-V on a cluster": 0.12}, "agreement": "The slab's 3 methods with dispersion agree on the sign, and span 0.06 eV, or 35% of r²SCAN+rVV10's value. RPBE, without dispersion, has the opposite sign to r²SCAN+rVV10.", "zero_point_term_to_add_eV": {"r²SCAN+rVV10": -0.02}}], "rate_constants": {"about": "log₁₀ of rates in s⁻¹ over one saddle at one site, by harmonic transition-state theory. Each takes its method's energies, and r²SCAN+rVV10's quantum vibrations of the atoms that the zero-point terms cover, with those under 50 cm⁻¹ raised to that. The spread is that of the methods with dispersion. It isn't the whole error, since tunnelling, other paths, anharmonic motion and the other atoms' entropy are left out. None is given where a barrier is too low for the theory, or from a molecule that the method binds by under 3kT. They haven't been checked against measurements, and aren't rates of growth or etching.", "tables": [{"of": "From the gas over the saddle. It's for a free site and an ideal gas at 1 Torr, and holds while adsorbed molecules mostly desorb again. None is given where they would mostly fill the site.", "rates": [{"celsius": 25, "log10_per_second": {"r²SCAN+rVV10": -12.7, "HSE06-D3(BJ)": -18.1, "rev-vdW-DF2": -9.5, "RPBE": -15.3, "ωB97M-V on a cluster": -19.4}, "spread_in_decades": 9.9}, {"celsius": 250, "log10_per_second": {"r²SCAN+rVV10": -5.9, "HSE06-D3(BJ)": -8.9, "rev-vdW-DF2": -4.0, "RPBE": -7.4, "ωB97M-V on a cluster": -9.7}, "spread_in_decades": 5.7}, {"celsius": 600, "log10_per_second": {"r²SCAN+rVV10": -2.0, "HSE06-D3(BJ)": -3.8, "rev-vdW-DF2": -0.9, "RPBE": -2.9, "ωB97M-V on a cluster": -4.3}, "spread_in_decades": 3.4}]}, {"of": "From the adsorbed complex over the saddle. The molecule can desorb instead, so this doesn't rank gases by how readily they react.", "rates": [{"celsius": 25, "log10_per_second": {"r²SCAN+rVV10": -6.5, "HSE06-D3(BJ)": -11.2, "rev-vdW-DF2": -2.3, "RPBE": null, "ωB97M-V on a cluster": -12.4}, "spread_in_decades": 10.1}, {"celsius": 250, "log10_per_second": {"r²SCAN+rVV10": 2.0, "HSE06-D3(BJ)": -0.7, "rev-vdW-DF2": 4.3, "RPBE": null, "ωB97M-V on a cluster": -1.4}, "spread_in_decades": 5.7}, {"celsius": 600, "log10_per_second": {"r²SCAN+rVV10": 6.5, "HSE06-D3(BJ)": 4.9, "rev-vdW-DF2": null, "RPBE": null, "ωB97M-V on a cluster": null}}]}, {"of": "Backwards from the path's end over the saddle. The molecule can desorb instead, so this doesn't rank gases by how readily they react.", "rates": [{"celsius": 25, "log10_per_second": {"r²SCAN+rVV10": -13.4, "HSE06-D3(BJ)": -14.9, "rev-vdW-DF2": -8.8, "RPBE": null, "ωB97M-V on a cluster": -19.1}, "spread_in_decades": 10.3}, {"celsius": 250, "log10_per_second": {"r²SCAN+rVV10": -2.4, "HSE06-D3(BJ)": null, "rev-vdW-DF2": null, "RPBE": null, "ωB97M-V on a cluster": null}}]}]}, "notes": ["A separate search over sites and conformers found no product of this equation alone that lies more than 0.05 eV below this path's.", "CCSD(T) on a cluster gave no energy for the saddle. Its T₁ diagnostic of 0.042 is too large for one reference to be trusted."], "states": {"about": "All of these are r²SCAN+rVV10's, unless a key names another method. An atom's number is its place in the cell, and a bonded neighbour is any atom within about 1.3 times the sum of the covalent radii, which at a saddle can be a mere contact. Energies count from the surface before the step, with any arriving gas far away. An imaginary wavenumber is from DFT's curvature along a direction that the optimiser's model gave, so its size is a lower limit. Stiff vibrations are the harmonic ones above 1300 cm⁻¹, of the atoms around the reacting bonds alone. Bader's charges are left out where their basins were doubtful, and on a slab with covalent bonds between like atoms, where their signs can mislead. Löwdin's are on another scale, and are too positive by the electrons that their orbitals miss, as their mean shows. Atoms' moments are Hirshfeld's. A slab's gap and edges are those of the whole thin slab at its k-points, surface states and underside included, so they aren't the material's own. Those points omit Γ, so they can overstate even the slab's gap, and serve only to compare states. Where a molecule has no bound empty level, its LUMO is a state of its box. The dipole is the whole cell's, and is positive where its positive end is on top.", "in_order": [{"state": "the surface before the step", "is": "a minimum", "bonded_neighbours_Å": {"Si46": "Si45 2.32, Si43 2.32, Si37 2.33"}, "loewdin_charges_e": {"Si46": 0.08, "mean of all atoms": 0.05}, "moments_muB": {"cell": 1.0, "Si46": 0.6}, "gap_eV": {"r²SCAN+rVV10": 1.18, "HSE06-D3(BJ)": 1.57}, "band_edges_from_the_vacuum_eV": {"r²SCAN+rVV10": {"highest_filled": -6.63, "lowest_empty": -5.45}, "HSE06-D3(BJ)": {"highest_filled": -6.97, "lowest_empty": -5.4}}, "dipole_e_Å": -1.08}, {"state": "the arriving gas", "is": "a molecule of COF₂", "lengths_Å": {"F74–C72": 1.32}, "stiff_vibrations_per_cm": [1957], "bonded_neighbours_Å": {"C72": "O73 1.17, F75 1.32, F74 1.32", "F74": "C72 1.32"}, "loewdin_charges_e": {"C72": 1.0, "F74": -0.2, "mean of all atoms": 0.07}, "homo_lumo_gap_eV": {"r²SCAN+rVV10": 7.52, "HSE06-D3(BJ)": 9.08}}, {"state": "the adsorbed complex", "is": "a minimum off the path, the lowest that was found with the gas whole, which may lie at another site", "energy_eV": -0.29, "lengths_Å": {"F74–C72": 1.31, "C72–F65": 2.64, "O73–Si46": 3.06}, "stiff_vibrations_per_cm": [1919], "bonded_neighbours_Å": {"Si46": "Si43 2.32, Si37 2.32, Si45 2.32", "F65": "Si48 1.62", "C72": "O73 1.18, F75 1.31, F74 1.31", "O73": "C72 1.18", "F74": "C72 1.31"}, "loewdin_charges_e": {"Si46": 0.11, "F65": -0.47, "C72": 1.0, "O73": -0.36, "F74": -0.19, "mean of all atoms": 0.05}, "moments_muB": {"cell": 1.0, "Si46": 0.58}, "gap_eV": {"r²SCAN+rVV10": 1.14, "HSE06-D3(BJ)": 1.49}, "dipole_e_Å": -0.87}, {"state": "the path's start", "is": "a minimum", "energy_eV": -0.19, "lengths_Å": {"Si46–F74": 3.43, "F74–C72": 1.33}}, {"state": "the saddle", "is": "a saddle", "energy_eV": 0.92, "lengths_Å": {"Si46–F74": 1.98, "F74–C72": 1.67}, "angles_deg": {"C72–F74–Si46": 155}, "imaginary_wavenumber_per_cm": 673, "stiff_vibrations_per_cm": [2002], "bonded_neighbours_Å": {"Si46": "F74 1.98, Si37 2.32, Si43 2.32, Si45 2.32", "C72": "O73 1.16, F75 1.29, F74 1.67", "F74": "C72 1.67, Si46 1.98"}, "loewdin_charges_e": {"Si46": 0.31, "C72": 0.85, "F74": -0.36, "mean of all atoms": 0.05}, "moments_muB": {"cell": 1.0, "Si46": 0.29, "C72": 0.22}, "gap_eV": {"r²SCAN+rVV10": 0.41, "HSE06-D3(BJ)": 0.65}, "dipole_e_Å": -0.87}, {"state": "the path's end", "is": "a minimum", "energy_eV": -0.59, "lengths_Å": {"Si46–F74": 1.6, "F74–C72": 3.05}, "stiff_vibrations_per_cm": [1904], "bonded_neighbours_Å": {"Si46": "F74 1.60, Si45 2.34, Si43 2.35, Si37 2.35", "C72": "O73 1.17, F75 1.33", "F74": "Si46 1.60"}, "loewdin_charges_e": {"Si46": 0.73, "C72": 0.62, "F74": -0.46, "mean of all atoms": 0.05}, "moments_muB": {"cell": 1.0, "C72": 0.63, "O73": 0.19, "F75": 0.17}, "gap_eV": {"r²SCAN+rVV10": 1.29, "HSE06-D3(BJ)": 1.73}, "dipole_e_Å": -1.12}, {"state": "the surface after the step", "is": "a minimum", "lengths_Å": {"Si46–F74": 1.6}, "bonded_neighbours_Å": {"Si46": "F74 1.60, Si45 2.34, Si37 2.34, Si43 2.35", "F74": "Si46 1.60"}, "loewdin_charges_e": {"Si46": 0.73, "F74": -0.46, "mean of all atoms": 0.05}, "gap_eV": {"r²SCAN+rVV10": 1.29, "HSE06-D3(BJ)": 1.73}, "band_edges_from_the_vacuum_eV": {"r²SCAN+rVV10": {"highest_filled": -6.8, "lowest_empty": -5.51}, "HSE06-D3(BJ)": {"highest_filled": -7.18, "lowest_empty": -5.45}}, "dipole_e_Å": -1.21}, {"state": "the leaving gas", "is": "a molecule of COF", "stiff_vibrations_per_cm": [1908], "bonded_neighbours_Å": {"C72": "O73 1.17, F75 1.33"}, "loewdin_charges_e": {"C72": 0.63, "mean of all atoms": 0.08}, "moments_muB": {"molecule": 1.0, "C72": 0.63, "O73": 0.19, "F75": 0.17}, "homo_lumo_gap_eV": {"r²SCAN+rVV10": 2.95, "HSE06-D3(BJ)": 4.02}}]}, "structures": {"about": "Positions in Å of the reacting groups and the atoms that hold them, with the vacuum along +z. The minima and saddles are r²SCAN+rVV10's. The slab is periodic in its plane, so two bonded atoms may be printed a cell apart.", "the path's start": "Si37 5.76 5.54 13.79; Si43 1.92 5.55 13.77; Si45 3.84 2.22 13.77; Si46 3.84 4.43 14.48; C72 5.60 6.27 18.36; O73 4.86 6.89 19.02; F74 5.24 5.35 17.47; F75 6.91 6.32 18.36", "the saddle": "Si37 5.77 5.54 13.75; Si43 1.93 5.55 13.77; Si45 3.85 2.24 13.79; Si46 3.85 4.45 14.48; C72 4.32 5.48 17.85; O73 3.56 6.23 18.31; F74 3.97 4.66 16.45; F75 5.59 5.32 17.98", "the path's end": "Si37 5.77 5.55 13.80; Si43 1.92 5.55 13.78; Si45 3.84 2.21 13.75; Si46 3.84 4.42 14.53; C72 4.74 6.07 18.48; O73 3.86 6.65 17.98; F74 3.82 4.36 16.13; F75 5.79 5.52 17.88"}, "run_times": ["r²SCAN+rVV10 relaxation, with the learned potential PET-MAD choosing the steps, 9 runs (71 to 75 atoms): 36 to 339 s each on 16 vCPUs (AMD EPYC, Intel Xeon).", "r²SCAN+rVV10 single point, with a search for lower electronic states, 12 runs (71 to 75 atoms): 67 to 516 s each on 16 vCPUs (AMD EPYC, Intel Xeon, Intel Xeon 6975P-C).", "search for the step's paths with the learned potential PET-MAD and D3(BJ) (75 atoms): 604 s on 16 vCPUs (AMD EPYC).", "starts for a second search with the learned potential PET-MAD and D3(BJ) (75 atoms): 133 s on 8 vCPUs (Intel Xeon).", "searches for saddles and their ends with a learned potential, and not DFT (75 atoms): 34 s on one shared H100.", "single points on a second search's paths with the learned potential PET-MAD and D3(BJ) (75 atoms): 29 s on 4 vCPUs (Intel Xeon).", "r²SCAN+rVV10 relaxation of a molecule in the DFT code, with the learned potential PET-MAD choosing the steps, 2 runs (3 to 4 atoms): 18 to 65 s each on 8 vCPUs (AMD EPYC).", "r²SCAN+rVV10 single point of a molecule in the DFT code, with a search for lower electronic states, 2 runs (3 to 4 atoms): 19 to 28 s each on 8 vCPUs (AMD EPYC).", "r²SCAN+rVV10 search for saddles and their ends in the DFT code, with the learned potential PET-MAD choosing the steps (75 atoms): 2,041 s on 16 vCPUs (AMD EPYC).", "search for the lowest product with the learned potential PET-MAD and D3(BJ) (75 atoms): 54 s on 16 vCPUs (AMD EPYC).", "first guesses at the step's saddles with the learned potential PET-MAD and D3(BJ) (75 atoms): 136 s on 16 vCPUs (Intel Xeon).", "relaxations with a learned potential, and not DFT (72 atoms): 6 s on one shared H100.", "checks of the proposed structures with the learned potential PET-MAD and D3(BJ) (75 atoms): 26 s on 8 vCPUs (AMD EPYC).", "rev-vdW-DF2 single point of a molecule in the DFT code, with a search for lower electronic states, 2 runs (3 to 4 atoms): 10 to 27 s each on 8 vCPUs (AMD EPYC).", "RPBE single point of a molecule in the DFT code, with a search for lower electronic states, 2 runs (3 to 4 atoms): 6 to 14 s each on 8 vCPUs (AMD EPYC).", "HSE06-D3(BJ) single point of a molecule in the DFT code, with a search for lower electronic states, 2 runs (3 to 4 atoms): 12 to 17 s each on 8 vCPUs (AMD EPYC).", "rev-vdW-DF2 single point, with a search for lower electronic states (71 atoms): 54 s on 16 vCPUs (AMD EPYC).", "RPBE single point, with a search for lower electronic states (71 atoms): 51 s on 16 vCPUs (AMD EPYC).", "HSE06-D3(BJ) single point, with a search for lower electronic states (71 atoms): 17 s on one H200.", "rev-vdW-DF2 single points on 4 structures in the DFT code, with a search for lower electronic states (75 atoms): 1,302 s on 16 vCPUs (Intel Xeon).", "RPBE single points on 4 structures in the DFT code, with a search for lower electronic states (75 atoms): 253 s on 16 vCPUs (AMD EPYC).", "HSE06-D3(BJ) single points on 4 structures in the DFT code, with a search for lower electronic states (75 atoms): 55 s on one H200.", "r²SCAN+rVV10 force constants by finite differences in the DFT code, 5 runs (71 to 75 atoms): 317 to 1,511 s each on 16 vCPUs (AMD EPYC, Intel Xeon).", "r²SCAN+rVV10 force constants by finite differences in the DFT code, 2 runs (3 to 4 atoms): 56 to 119 s each on 8 vCPUs (AMD EPYC).", "single points of a molecule or a capped cluster in HSE06-D3(BJ), ωB97M-V, r²SCAN+rVV10, in a triple-zeta basis, in the DFT code, 7 runs (3 to 17 atoms): 3 to 19 s each on 8 vCPUs (AMD EPYC).", "CCSD(T) of a molecule or a capped cluster in a triple-zeta basis, with MP2 in a quadruple-zeta one, in the DFT code, 4 runs (3 to 14 atoms): 7 to 151 s each on 8 vCPUs (AMD EPYC).", "CCSD(T) of a molecule or a capped cluster in a triple-zeta basis, with MP2 in a quadruple-zeta one, in the DFT code, 3 runs (17 atoms): 177 to 403 s each on 16 vCPUs (AMD EPYC, Intel Xeon)."]}